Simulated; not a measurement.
{"formula": "MgCd3O4", "space_group": "Pmmm", "property": "point defect", "of": {"defect": "N on O's site", "site": ["O", "1g", 0, 0.5, 0.5]}, "method": {"name": "HSE06 supercell at one k-point, with the atoms held where r²SCAN left them after a search in PBEsol, and corrected for its size", "program": "VASP 6.6.1, with our DFT code for the band gap and the permittivities, and pydefect 0.10.1 for the correction"}, "notes": ["Each charge's spin was chosen at a k-point that splits degenerate levels, and in PBEsol unless another came close there, so a higher one may be the true one. Only the nearest neighbours are listed, so longer bonds may be left out.", "The remaining notes are on the crystal's structure and ground state.", "The gap of an oxide of Zn, Cd, In or tetravalent Sn in r²SCAN is often half the real one."], "caution": "Some of these results are doubtful; see the notes after them.", "values": {"host_band_gap_eV": 1.29, "stable_charges": [1, 0, -1], "transition_levels": [{"charges": "+1/0", "above_valence_band_eV": 0.26, "below_conduction_band_eV": 1.03}, {"charges": "0/-1", "above_valence_band_eV": 0.78, "below_conduction_band_eV": 0.51}]}, "structure": {"cell": {"a": 3.233, "b": 4.614, "c": 6.56}, "sites": [["Mg", "1a", 0, 0, 0], ["Cd", "1c", 0, 0, 0.5], ["Cd", "2t", 0.5, 0.5, 0.2448], ["O", "1e", 0, 0.5, 0], ["O", "1g", 0, 0.5, 0.5], ["O", "2s", 0.5, 0, 0.2247]], "relaxed_in": "r²SCAN", "starting_structure": "a calculated one from the Open Quantum Materials Database"}, "ground_state": {"method": "r²SCAN", "program": "our DFT code", "energy_above_hull_meV_per_atom": 66, "magnetic_order": "none"}, "notes_on_the_results": {"notes": ["Charges from +1 to −1 were calculated, in a supercell of 80 atoms whose images lie 10.3 Å apart. There, at one mean-value k-point, away from Γ, VASP relaxed eleven defect structures with PBEsol, and then, with r²SCAN, the best at each charge that the defect held. A relaxation stops, often at its first step in the second functional, once it is predicted to gain under 4 meV more in the first or 8 meV in the second, and that gain is counted. One that runs out of steps may have up to 50 meV left. The size correction (after Kumagai and Oba) uses a static permittivity of 17 to 71 by axis. Of three sites it is on the one that is lowest at a charge of −1, by 0.29 and 0.54 eV in PBEsol. Its other charges were started only there, and on another site its levels may differ.", "VASP then ran HSE06 on four of the defect's structures and on the perfect cell, with the atoms held. Those are the states that were stable in r²SCAN or might become so, and the hybrid hasn't tested any other charge. The valence-band top is the perfect cell's highest level, moved by r²SCAN's step from its k-point to the true top, and the gap of 1.3 eV is HSE06's by our DFT code.", "As the Fermi level rises through the gap, the defect's charge goes from +1 to 0, then −1. (+1/0) lies 0.26 eV above the valence-band top and 1.03 eV below the conduction-band bottom. (0/−1) lies 0.78 eV above the valence-band top and 0.51 eV below the conduction-band bottom.", "Counting from the valence-band top, the study from r²SCAN's energies, in the same gap, has (0/−1) at 1.01 eV.", "At a charge of −1, it has 6 Cd at 2.26 to 2.29 Å, where O had 6 Cd at 2.32 Å. At a charge of 0, with one unpaired electron and 55% of the atoms' spin on one N, it has 6 Cd at 2.30 to 2.33 Å, where O had 6 Cd at 2.32 Å. At a charge of +1, with two unpaired electrons and 46% of the atoms' spin on one N, it has 6 Cd at 2.34 Å, where O had 6 Cd at 2.32 Å.", "Another form of this crystal is 5 meV per atom lower, so this one may be unstable to a distortion that this supercell can't hold."], "on_the_method": {"known_error": "Only two deep acceptors' levels were checked, which were 0.06 and 0.13 eV deeper than measured."}}, "run_times": {"this_property": ["Our DFT code, r²SCAN single point (8 atoms, 96 k-points): 7 s on 4 vCPUs (Intel Xeon).", "Our DFT code, HSE06 single point with band energies (8 atoms, 144 k-points, bands at 3 k-points): 56 s on 16 vCPUs (Intel Xeon).", "Our DFT code, r²SCAN single point with band energies (8 atoms, 250 k-points, bands at 4 k-points): 12 s on 4 vCPUs (Intel Xeon).", "Our DFT code, r²SCAN DFPT Γ-point phonons, permittivity and Born charges with their ground state (8 atoms, 360 k-points, further k-points of its own for the field's response): 77 s on 16 vCPUs (Intel Xeon).", "Our DFT code, r²SCAN DFPT Γ-point phonons with their ground state (8 atoms, 1,540 k-points): 74 s on 16 vCPUs (Intel Xeon).", "pydefect, finite-size charge corrections, 17 runs: 2 to 4 s each on 4 vCPUs (AMD EPYC), summing to 44 s.", "Its runs, timed or not, include those on the perfect crystal, and the semilocal search for the defect's structures."]}}